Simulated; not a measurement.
{"series": "one dangling bond's passivants (at H101, a dangling bond on Ge, backed by three Ge) in a stack of GeO₂ on Ge(001), by the passivant", "what_changes": "the passivant", "about": "These values are gathered from the members' own records, and the series may have further members that aren't given here. A pair of members is compared in the methods that have both. The methods disagree on it if two put it in opposite orders, each by more than any stated margin, and it's otherwise too close to tell if one is within that margin. Signs are counted likewise. A percentage is null where the mean size is within the margin. Agreement between methods doesn't show that they're right.", "quantities": [{"quantity": "the binding energy against the free atoms or radicals, in eV, with the Fermi level at mid-gap in Ge", "methods_and_checks": ["Plane-wave PAW DFT, with waves that fade out about a cutoff of 510 eV and end at 561, the one k-point (¼, ¼, ¼) and 0.01 eV of Gaussian smearing. The meta-GGA r²SCAN and the screened hybrid HSE06 each relaxed all the atoms, at a fixed lattice. The learned potential PET-MAD proposed the forms. Each defect is in its lowest held charge, and a group such as OH is whole unless a note says otherwise. A layer's band edges are calculated apart, in the same functional on a k-mesh, and lined up by the potential at its inner atoms. They are the bulk material's, and lack a thin layer's confinement, though a monolayer's are those of the lone sheet. A crystal's have r²SCAN's shift from spin–orbit coupling, which nothing else has, and a glass's lie in the tails of its bands. Against 10 measured activation energies of H₂'s reaction with dangling bonds and of the H's loss, with zero-point terms, HSE06 was 0.35 eV off on average (16% of their size). That missed our marks, but beat predicting no change between like cases. The others' mean misses were: HISS 0.36 eV (17%), r²SCAN 0.39 eV (18%). At the Si and Ge of a channel, its barriers counted from H₂ in the gas were on average 0.33 eV too low (21%), and its energies to free an H atom 0.48 eV too high (18%). Some of the measured barriers count from H₂ dissolved in the oxide, which could move that first error by 0.1 eV (6%) either way. Those are all in Si, SiGe, SiC or SiO₂, and no other material's, passivant's or step's energy was checked. r²SCAN's anharmonic X–H stretches were on average 2.6% from 12 measured ones, some of them on free surfaces. That failed our check, as it did no better between like cases than predicting no change. Against 10 measured levels of dangling bonds at Si and SiC under SiO₂, HSE06 was 0.58 eV off on average (28% of the gap). That failed our check, as it did no better between like cases than predicting no change. On Si its +1/0 levels were on average 0.31 eV too low (28%), and its 0/−1 levels 0.13 eV too high (12%). On SiC those of a C adatom over a second-layer C, which may not be the measured centre, were 2.01 eV too high (62%). Against 46 measured levels of main-group defects in bulk crystals, placed in the middle of such stacks' channels, HSE06 gave a value for 43, and was 0.13 eV off on average (7% of the gap). That missed our marks, but beat predicting no change between like cases. Against 24 measured levels of transition metals placed likewise, HSE06 was 0.18 eV off on average (13% of the gap). That passed our check. Against 9 measured levels in insulators, which are less surely assigned, HSE06 gave a value for 7, and was 0.54 eV off on average (8% of the insulator's calculated gap), mostly too low. That missed our marks, but beat predicting no change between like cases. Against 36 measured valence offsets at insulators, HSE06 was 0.73 eV off on average (36% of their size), mostly too low. That missed our marks, but beat predicting no change between like cases. HSE06's isotropic hyperfine couplings were a median of 22% from 9 measured ones. That missed our marks, but beat predicting no change between like cases. For GeO₂ on Ge(001), the HSE06 barrier for holes from Ge into amorphous GeO₂, as a mean over its interfaces, is 0.64 eV (16%) under the median of 3 laboratories' measurements, which span 0.9 eV. "], "members": [{"member": "Cl", "note": "At mid-gap HSE06 has the charge −1 when bare, and 0 with the passivant. The stack was built round an H atom at this site, so a larger passivant may have less room than one that was there as the insulator grew.", "HSE06": 2.33, "HISS": 2.5, "r²SCAN": 2.5}, {"member": "F", "note": "At mid-gap HSE06 has the charge −1 when bare, and 0 with the passivant. The stack was built round an H atom at this site, so a larger passivant may have less room than one that was there as the insulator grew.", "HSE06": 4.24, "HISS": 4.47, "r²SCAN": 4.42}, {"member": "H", "note": "At mid-gap HSE06 has the charge −1 when bare, and 0 with the passivant.", "HSE06": 2.77, "HISS": 2.99, "r²SCAN": 2.8}, {"member": "OH", "note": "At mid-gap HSE06 has the charge −1 when bare, and 0 with the passivant. The stack was built round an H atom at this site, so a larger passivant may have less room than one that was there as the insulator grew.", "HSE06": 3.33, "HISS": 3.53, "r²SCAN": 3.45}], "agreement": {"margin": 0.05, "all methods": {"on_each_member's_sign": {"agree": 4, "disagree": 0}, "on_each_pair's_order": {"agree": 6, "disagree": 0}}, "HISS against HSE06": {"on_each_member's_sign": {"agree": 4, "disagree": 0}, "on_each_pair's_order": {"agree": 6, "disagree": 0}, "mean_difference": 0.205, "mean_absolute_difference_as_percent_of_the_mean_size": 6.5, "mean_absolute_difference_in_changes_between_members_as_percent_of_their_mean_size": 3.2}, "r²SCAN against HSE06": {"on_each_member's_sign": {"agree": 4, "disagree": 0}, "on_each_pair's_order": {"agree": 6, "disagree": 0}, "mean_difference": 0.125, "mean_absolute_difference_as_percent_of_the_mean_size": 3.9, "mean_absolute_difference_in_changes_between_members_as_percent_of_their_mean_size": 7.9}}}, {"quantity": "the energy that passivation takes up, in eV, with atoms exchanged with their elements and the Fermi level at mid-gap in Ge", "methods_and_checks": ["Plane-wave PAW DFT, with waves that fade out about a cutoff of 510 eV and end at 561, the one k-point (¼, ¼, ¼) and 0.01 eV of Gaussian smearing. The meta-GGA r²SCAN and the screened hybrid HSE06 each relaxed all the atoms, at a fixed lattice. The learned potential PET-MAD proposed the forms. Each defect is in its lowest held charge, and a group such as OH is whole unless a note says otherwise. A layer's band edges are calculated apart, in the same functional on a k-mesh, and lined up by the potential at its inner atoms. They are the bulk material's, and lack a thin layer's confinement, though a monolayer's are those of the lone sheet. A crystal's have r²SCAN's shift from spin–orbit coupling, which nothing else has, and a glass's lie in the tails of its bands. Against 10 measured activation energies of H₂'s reaction with dangling bonds and of the H's loss, with zero-point terms, HSE06 was 0.35 eV off on average (16% of their size). That missed our marks, but beat predicting no change between like cases. The others' mean misses were: HISS 0.36 eV (17%), r²SCAN 0.39 eV (18%). At the Si and Ge of a channel, its barriers counted from H₂ in the gas were on average 0.33 eV too low (21%), and its energies to free an H atom 0.48 eV too high (18%). Some of the measured barriers count from H₂ dissolved in the oxide, which could move that first error by 0.1 eV (6%) either way. Those are all in Si, SiGe, SiC or SiO₂, and no other material's, passivant's or step's energy was checked. r²SCAN's anharmonic X–H stretches were on average 2.6% from 12 measured ones, some of them on free surfaces. That failed our check, as it did no better between like cases than predicting no change. Against 10 measured levels of dangling bonds at Si and SiC under SiO₂, HSE06 was 0.58 eV off on average (28% of the gap). That failed our check, as it did no better between like cases than predicting no change. On Si its +1/0 levels were on average 0.31 eV too low (28%), and its 0/−1 levels 0.13 eV too high (12%). On SiC those of a C adatom over a second-layer C, which may not be the measured centre, were 2.01 eV too high (62%). Against 46 measured levels of main-group defects in bulk crystals, placed in the middle of such stacks' channels, HSE06 gave a value for 43, and was 0.13 eV off on average (7% of the gap). That missed our marks, but beat predicting no change between like cases. Against 24 measured levels of transition metals placed likewise, HSE06 was 0.18 eV off on average (13% of the gap). That passed our check. Against 9 measured levels in insulators, which are less surely assigned, HSE06 gave a value for 7, and was 0.54 eV off on average (8% of the insulator's calculated gap), mostly too low. That missed our marks, but beat predicting no change between like cases. Against 36 measured valence offsets at insulators, HSE06 was 0.73 eV off on average (36% of their size), mostly too low. That missed our marks, but beat predicting no change between like cases. HSE06's isotropic hyperfine couplings were a median of 22% from 9 measured ones. That missed our marks, but beat predicting no change between like cases. For GeO₂ on Ge(001), the HSE06 barrier for holes from Ge into amorphous GeO₂, as a mean over its interfaces, is 0.64 eV (16%) under the median of 3 laboratories' measurements, which span 0.9 eV. "], "members": [{"member": "Cl", "note": "At mid-gap HSE06 has the charge −1 when bare, and 0 with the passivant. The stack was built round an H atom at this site, so a larger passivant may have less room than one that was there as the insulator grew.", "HSE06": -1.02, "HISS": -1.3, "r²SCAN": -1.2}, {"member": "F", "note": "At mid-gap HSE06 has the charge −1 when bare, and 0 with the passivant. The stack was built round an H atom at this site, so a larger passivant may have less room than one that was there as the insulator grew.", "HSE06": -3.46, "HISS": -3.83, "r²SCAN": -3.57}, {"member": "H", "note": "At mid-gap HSE06 has the charge −1 when bare, and 0 with the passivant.", "HSE06": -0.5, "HISS": -0.73, "r²SCAN": -0.47}, {"member": "N in place of the Ge", "note": "At mid-gap HSE06 has the charge −1 when bare, and 0 with the passivant. With the passivant: In HSE06's charge −1 the unpaired carrier is diffuse, with 40% of its spin near the defect and at most 11% on any atom, and the level 0/−1 lies near or past a band edge. So that may be a shallow state which this small cell confines, and whose depth it can't give.", "HSE06": 0.08, "HISS": -0.01, "r²SCAN": 0.06}, {"member": "OH", "note": "At mid-gap HSE06 has the charge −1 when bare, and 0 with the passivant. The stack was built round an H atom at this site, so a larger passivant may have less room than one that was there as the insulator grew.", "HSE06": -2.94, "HISS": -3.3, "r²SCAN": -3.0}], "agreement": {"margin": 0.05, "all methods": {"on_each_member's_sign": {"agree": 4, "disagree": 0, "too_close_to_tell": 1}, "on_each_pair's_order": {"agree": 10, "disagree": 0}}, "HISS against HSE06": {"on_each_member's_sign": {"agree": 4, "disagree": 0, "too_close_to_tell": 1}, "on_each_pair's_order": {"agree": 10, "disagree": 0}, "mean_difference": -0.266, "mean_absolute_difference_as_percent_of_the_mean_size": 16.6, "mean_absolute_difference_in_changes_between_members_as_percent_of_their_mean_size": 7.2}, "r²SCAN against HSE06": {"on_each_member's_sign": {"agree": 5, "disagree": 0}, "on_each_pair's_order": {"agree": 10, "disagree": 0}, "mean_difference": -0.068, "mean_absolute_difference_as_percent_of_the_mean_size": 5.0, "mean_absolute_difference_in_changes_between_members_as_percent_of_their_mean_size": 5.4}}}]}